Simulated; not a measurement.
{"title": "A matched pair for the selective deposition of HfO₂: HfCl₄, with MeSH as the inhibitor, on Cu(111) and on SiO₂", "precursor": "HfCl₄ [hafnium tetrachloride]", "inhibitor": "MeSH [methanethiol]", "co-reactant": "H₂O [water]", "series": ["Selective deposition: HfCl₄ [hafnium tetrachloride], after each inhibitor, on two surfaces. The first is bare Cu(111), and the second is amorphous SiO₂ with 4.1 OH per nm²"], "method": "Plane-wave PAW DFT, on periodic slabs. Learned potentials quenched any glass and proposed the poses and paths, and r²SCAN+rVV10 refined the lowest, so it gives the structures, bond lengths and charges. The other functionals' energies are single points on those structures, with hybrids only where the slab has a gap. A lower pose or path may exist, and only a few sorts of first reaction were searched. On a layer those were up to three sorts at what is left of the surface, and one attack on the inhibitor.", "known_errors": "Such calculations failed our test of whether they predict a measured selectivity. A kinetic rule, which we fixed beforehand, turned their energies into a call of growth on one surface, on the other, or with no selectivity. It was right for 22 of 50 published cases (44%), where always saying “no selectivity” is right for 25. Of the 25 selective cases it got 6 and had 3 backwards, and it called 9 of the other 25 selective. Where all the functionals agreed it was right for 19 of 38. On 24 further cases it got 11, as does that same guess. This tests the slabs, the energies and that rule together, and says nothing of any one energy's accuracy. The simpler comparisons of rates that are given here weren't tested themselves, and neither they nor the methods' agreement should be read as a forecast of whether or where a film grows. Each surface is one small, ideal patch, which is taken to stay as it is. A rate is that of the most reactive site that was found, however scarce, so a face with few such sites can seem as reactive as one with many. Steps, grain boundaries, dirt, later reactions, the precursor's decomposition in the gas and the growth of nuclei are left out, so a ratio of first steps' rates isn't a film's selectivity. This method's transition states missed our check against measurements: r²SCAN+rVV10 put 18 of 19, mostly of small molecules on silicon and metals, lower against the gas than experiments do, and was off by 0.38 eV on average (76% of their mean size, or 3.7 decades in a rate at 250 °C), and rev-vdW-DF2 by 0.30 eV (59%). A second check judged r²SCAN+rVV10's mean errors by pass marks that we fixed beforehand. Its measurements are mostly of small molecules, and its desorptions mostly of weakly bound ones, near 200 K. The 55 free-energy barriers to desorption from metals were 22% off, mostly too high, which passes, but is no better than guessing one value for all (rev-vdW-DF2 was 30% off, mostly too low, and misses). Without Au and Ag r²SCAN+rVV10's error is 32%, which would miss. The 31 on bare oxides and graphite were 18% off, which passes (rev-vdW-DF2 was 29% off, and misses). The 20 prefactors of desorption were 1.5 decades off, mostly too high, which only just passes, but is no better than guessing one value for all. The 16 free-energy barriers to a first reaction on metals were 26% off, mostly too low, which misses (rev-vdW-DF2 was 26% off, mostly too low, and misses). The 14 free-energy barriers to a layer's decomposition on metals were 51% off, mostly too high, which misses, and is no better than guessing one value for all (rev-vdW-DF2 was 50% off, and misses). The worst was four times too high, in a perfect layer that left its fragments no free site, and 3 more layers gave no value. The 10 chances that a precursor reacts at a collision were 4.2 decades off, too high in 8, which misses, and is no better than guessing one value for all (rev-vdW-DF2 was 4.0 decades off, too high in 8, and misses). About half of those references are our estimates from the dose that saturates a face, whereas the calculation is for its best site. The 12 chances that H₂ or CH₄ reacts at a collision with a metal were 1.6 decades off, too high in 12, which passes (rev-vdW-DF2 was 1.0 decades off, too high in 10, and passes). The 43 full layers' densities were 27% off, which misses. On metals the outcome was right for 42 of 43 molecules that react on heating, and 18 of 27 that leave whole, which misses. Another 5 of its slowest cases hadn't ended. No rate was checked for a precursor of Mo, Ru or Hf, on a native oxide, or for any precursor on a layer. The SiO₂ slab isn't in its lowest form. The values here count from the slab as it was prepared, unless they say otherwise.", "definitions": "Energies are electronic ones, in eV, with no zero-point term. A binding energy, a top and a reaction energy count from the surface and the molecule apart, and are negative where they lie lower. A reaction's top is its highest saddle, or what stands in for one, and its products may lie higher still. Its barrier is that top above the whole molecule's bound state, as it's given. No barrier was searched between that state and the gas or a path's start, so the desorption barrier is taken as the binding's size. A reaction's values are those of the site where its path was followed, and its product may lie lower at another. A table of the fastest reaction's rates takes each method's own fastest at each temperature. But on a layer each reaction's way in from the gas was followed too, and gives the top where it's the harder step. A layer's loss counts from the intact layer, with any co-reactant apart. It's that of one of the better-held molecules, so a weaker one may go sooner, and the last ones later. A method that has no value for it is given r²SCAN+rVV10's in the fates. Those and the uptakes are a freshly dosed layer's, before any co-reactant. A star marks what is bound to the surface, and ·H a molecule or ligand that has taken up a hydrogen.", "rates": {"about": "Rates are by transition-state theory, from each named method's energies on r²SCAN+rVV10's structures, with a value for each temperature. The spread is the range of the methods' logarithms. rev-vdW-DF2 and optB88-vdW are close kin, so their agreement shows little. Gases are ideal, with their translation, rigid rotation, symmetry number and spin. Calculated vibrations are r²SCAN+rVV10's harmonic ones, of the whole molecule and of the surface's light atoms that it engages. A small imaginary one counts as real, and any under 50 cm⁻¹ is raised to that. Estimated vibrations come from a rule of ours, which turns a gas's rigid motions into soft vibrations and is fitted to calculated ones, so their prefactors are only typical ones. On 919 calculated states, most of them outside that fit, it misses the free energy's thermal part by 12% on average (about 13-fold in a rate at 280 °C), and by far more with bulky ligands, so it's shifted to match a like calculated state where there is one. Every site is taken to cover 0.2 nm², to match the calculated one, to ignore its neighbours and to trap each molecule that strikes it while it's empty. Desorption follows from that by detailed balance. “At once” marks a constant over kT/h, about 10¹³ s⁻¹, where this theory fails and no spread is given. A reaction's rate is how fast an unreacted site is converted for good, if that were its only reaction. A product can fall back until its by-product leaves, or until a further step uses it up, which is assumed to take a second. Only the time that a site spends unreacted is counted, so a rate can exceed that step's. A layer's group that leaves as a molecule counts as lost only once it's in the gas. An H atom that splits off an arriving molecule on a metal is assumed not to return. The rate includes the wait for a molecule, so it can't exceed the collisions, and methods that all reach that limit may still differ on the barrier. Tunnelling, other conformers and a weakly bound molecule's free gliding are left out, so the spread isn't the whole error. These are single steps on an ideal face, and not rates of growth.", "celsius": [150, 250, 350], "pressures_Pa": {"precursor": 10, "inhibitor": 100, "co-reactant": 100}}, "surfaces": {"Cu(111)": {"is": "bare Cu(111)", "work_function_eV": {"r²SCAN+rVV10": 4.93}}, "SiO₂": {"is": "amorphous SiO₂ with 4.1 OH per nm²", "note": "This is one patch of 1.5 nm² of one glass, whose sites differ from each other and from other patches'. It has strained small rings, and hollows about 5 Å deep.", "slab's_band_edges_from_the_vacuum_eV": {"r²SCAN+rVV10": {"highest_filled": -8.15, "lowest_empty": -1.93}, "HSE06-D3(BJ)": {"highest_filled": -9.09, "lowest_empty": -1.75}}}}, "precursor_on_the_clean_surfaces": {"Cu(111)": {"cell": "0.88 nm², 64 atoms before the gas, 4×4 k-points and 510 eV", "whole_molecule": {"held_by": "4 bonds between its Hf and the face's Cu and 3 bonds between its Cl and the face's Cu", "shortest_distances_Å": {"its Hf to the face's Cu": 2.51, "its Cl to the face's Cu": 2.43}, "its_most_stretched_bond": "Hf–Cl, by 8%", "bader_charge_of_the_bound_molecule_e": -0.3, "binding_energy_eV": {"r²SCAN+rVV10": -1.24, "rev-vdW-DF2": -0.72, "optB88-vdW": -0.78, "spread": "0.52 eV (42%)"}, "vibrations": "calculated", "desorption": {"log10_prefactor_per_second_at_250_C": 16.5, "log10_rate_constant_per_second": {"r²SCAN+rVV10": [3.0, 5.6, 7.4], "rev-vdW-DF2": [9.2, 10.6, 11.6], "optB88-vdW": [8.5, 10.1, 11.1], "spread": [6.2, 5.0, 4.2]}}}, "fastest_reaction_by_r²SCAN+rVV10_at_250_C": {"equation": "HfCl₄ → HfCl₃* + Cl*", "doubts": ["Some of these results are doubtful; see the notes after them."], "sort": "scission of its Hf–Cl bond", "lengths_at_its_top_Å": {"Hf–Cl, parting": 2.95}, "bader_charge_of_the_gas's_atoms_at_its_end_e": -0.21, "reaction_energy_eV": {"r²SCAN+rVV10": -1.19, "rev-vdW-DF2": -0.71, "optB88-vdW": -0.77, "spread": "0.48 eV (40%)"}, "vibrations": "calculated", "log10_prefactor_per_second_at_250_C": 12.8, "notes_on_the_results": {"doubts": ["By r²SCAN+rVV10 at 250 °C its product mostly falls back, so its rate rests on the assumed further step, and would be higher if that is quicker, as when its parts move apart on the metal or one of them desorbs."]}}}, "SiO₂": {"cell": "1.45 nm², 101 atoms before the gas, 1×1 k-points and 540 eV", "whole_molecule": {"held_by": "2 bonds between its Hf and the face's O and 2 hydrogen bonds between its Cl and the face's H", "shortest_distances_Å": {"its Hf to the face's O": 2.32, "its Cl to the face's H": 2.36}, "its_most_stretched_bond": "Hf–Cl, by 6%", "bader_charge_of_the_bound_molecule_e": -0.04, "binding_energy_eV": {"r²SCAN+rVV10": -1.32, "rev-vdW-DF2": -1.03, "optB88-vdW": -1.28, "HSE06-D3(BJ)": -1.36, "ωB97M-V": -1.44, "spread": "0.41 eV (31%)"}, "vibrations": "calculated", "desorption": {"log10_prefactor_per_second_at_250_C": 17.4, "log10_rate_constant_per_second": {"r²SCAN+rVV10": [3.0, 5.7, 7.6], "rev-vdW-DF2": [6.4, 8.5, 9.9], "optB88-vdW": [3.5, 6.2, 8.0], "HSE06-D3(BJ)": [2.5, 5.4, 7.3], "ωB97M-V": [1.6, 4.6, 6.7], "spread": [4.8, 3.9, 3.2]}}}, "fastest_reaction_by_r²SCAN+rVV10_at_250_C": {"equation": "O–H* + HfCl₄ → O–HfCl₃* + HCl", "sort": "exchange of its Cl with the face's O–H", "lengths_at_its_top_Å": {"O–H, parting": 1.39, "H–Cl, forming": 1.43, "Hf–O, forming": 2.1}, "reaction_energy_with_the_by_product_in_the_gas_eV": {"r²SCAN+rVV10": -0.56, "rev-vdW-DF2": -0.43, "optB88-vdW": -0.59, "HSE06-D3(BJ)": -0.66, "ωB97M-V": -0.67, "spread": "0.24 eV (43%)"}, "desorption_barrier_of_the_by_product_eV": {"r²SCAN+rVV10": 0.5, "rev-vdW-DF2": 0.4, "optB88-vdW": 0.49, "HSE06-D3(BJ)": 0.43, "ωB97M-V": 0.49, "spread": "0.10 eV (20%)"}, "vibrations": "calculated", "log10_prefactor_per_second_at_250_C": 12.5}}}, "inhibitor_on_the_clean_surfaces": {"Cu(111)": {"cell": "0.88 nm², 64 atoms before the gas, 4×4 k-points and 510 eV", "whole_molecule": {"held_by": "1 bond between its S and the face's Cu", "shortest_distances_Å": {"its S to the face's Cu": 2.33}, "bader_charge_of_the_bound_molecule_e": 0.09, "binding_energy_eV": {"r²SCAN+rVV10": -0.86, "rev-vdW-DF2": -0.69, "optB88-vdW": -0.71, "spread": "0.17 eV (20%)"}, "vibrations": "calculated", "desorption": {"log10_prefactor_per_second_at_250_C": 16.0, "log10_rate_constant_per_second": {"r²SCAN+rVV10": [6.9, 8.7, 9.8], "rev-vdW-DF2": [9.0, 10.3, 11.2], "optB88-vdW": [8.7, 10.1, 11.0], "spread": [2.1, 1.6, 1.4]}}}, "fastest_reaction_by_r²SCAN+rVV10_at_250_C": {"equation": "MeSH → SMe* + H*, by S–H scission", "doubts": ["Some of these results are doubtful; see the notes after them."], "sort": "scission of its S–H bond", "lengths_at_its_top_Å": {"S–H, parting": 1.68}, "bader_charge_of_the_gas's_atoms_at_its_end_e": -0.65, "vibrations": "calculated", "log10_prefactor_per_second_at_250_C": 13.0, "notes_on_the_results": {"doubts": ["By r²SCAN+rVV10 at 250 °C its H could return within a second, so its rate holds only if that H is carried off."]}}, "other_reactions": [{"equation": "MeSH → CH₃S* + H*, by C–H scission"}]}, "SiO₂": {"cell": "1.45 nm², 101 atoms before the gas, 1×1 k-points and 540 eV", "whole_molecule": {"held_by": "2 hydrogen bonds between its S and the face's H", "shortest_distances_Å": {"its S to the face's H": 2.36}, "bader_charge_of_the_bound_molecule_e": 0.07, "binding_energy_eV": {"r²SCAN+rVV10": -0.67, "rev-vdW-DF2": -0.67, "optB88-vdW": -0.79, "HSE06-D3(BJ)": -0.76, "ωB97M-V": -0.65, "spread": "0.14 eV (21%)"}, "vibrations": "calculated", "desorption": {"log10_prefactor_per_second_at_250_C": 15.5, "log10_rate_constant_per_second": {"r²SCAN+rVV10": [8.9, 10.2, 11.0], "rev-vdW-DF2": [8.9, 10.2, 11.1], "optB88-vdW": [7.5, 9.1, 10.1], "HSE06-D3(BJ)": [7.8, 9.3, 10.3], "ωB97M-V": [9.1, 10.4, 11.2], "spread": [1.6, 1.3, 1.1]}}}, "fastest_reaction_by_r²SCAN+rVV10_at_250_C": {"equation": "OH* + MeSH → SMe* + H₂O", "sort": "condensation of its S–H with the face's O–H group", "lengths_at_its_top_Å": {"S–H, parting": 1.8, "O–H, parting": 1.12, "Si–S, forming": 2.46, "H–O, forming": 1.06}, "reaction_energy_with_the_by_product_in_the_gas_eV": {"r²SCAN+rVV10": 0.76, "rev-vdW-DF2": 0.68, "optB88-vdW": 0.66, "HSE06-D3(BJ)": 0.65, "ωB97M-V": 0.76, "spread": "0.11 eV (14%)"}, "desorption_barrier_of_the_by_product_eV": {"r²SCAN+rVV10": 0.44, "rev-vdW-DF2": 0.37, "optB88-vdW": 0.46, "HSE06-D3(BJ)": 0.38, "ωB97M-V": 0.41, "spread": "0.09 eV (20%)"}, "vibrations": "calculated", "log10_prefactor_per_second_at_250_C": 10.8}, "other_reactions": [{"equation": "MeSH → SMe* + H*, by S–H scission, opening one of the face's Si–O bonds", "notes_on_the_results": {"doubts": ["At 250 °C its product mostly falls back.", "A path with a saddle 0.29 eV lower was passed over, for its poorer product or its other stages."]}}]}}, "inhibitor_layers": {"Cu(111)": {"form": "a layer of CH₃S from MeSH, held by S–Cu bonds (MeSH → CH₃S* + ½ H₂)", "molecules_in_the_cell": 9, "molecules_per_nm2": 6.1, "height_Å": 4.1, "bonds_to_the_face": {"S–Cu": {"for_each_molecule": 2.7, "mean_Å": 2.31}}, "share_of_the_face_hidden_from_above": 0.96, "widest_opening_from_above_Å": 0.6, "widest_opening_with_one_missing_Å": 2.9, "energy_of_adding_the_first_eV": {"r²SCAN+rVV10": -1.26, "rev-vdW-DF2": -0.99, "optB88-vdW": -0.99, "spread": "0.27 eV (21%)"}, "loss_by_heat": {"equation": "CH₃S* → CH₃* + S*", "doubts": ["Some of these results are doubtful; see the notes after them."], "reaction_energy_eV": {"r²SCAN+rVV10": 0.41, "rev-vdW-DF2": 0.56, "optB88-vdW": 0.63, "spread": "0.22 eV (54%)"}, "vibrations": "calculated and estimated", "log10_rate_of_crossing_its_top_per_molecule_per_second": {"r²SCAN+rVV10": [-2.7, 0.2, 2.2], "rev-vdW-DF2": [-1.9, 0.9, 2.8], "optB88-vdW": [-2.0, 0.8, 2.8], "spread": [0.8, 0.7, 0.6]}, "notes_on_the_results": {"doubts": ["By r²SCAN+rVV10 at 250 °C its product mostly falls back, so its rate of crossing is an upper limit on its decomposing by this path.", "In CH₃S* → CH₃* + S* nothing was followed to the gas. Its products lie where the path ended, which may be far above their lowest places. So the molecule may decompose nearly as fast as it crosses that top."]}}, "loss_by_H₂O": {"equation": "CH₃S* + H₂O → MeSH + OH*", "doubts": ["Some of these results are doubtful; see the notes after them."], "reaction_energy_with_the_by_product_in_the_gas_eV": {"r²SCAN+rVV10": 1.05, "rev-vdW-DF2": 1.04, "optB88-vdW": 0.99, "spread": "0.06 eV (6%)"}, "vibrations": "calculated", "log10_rate_per_molecule_per_second": {"r²SCAN+rVV10": [-5.4, -4.0, -3.1], "rev-vdW-DF2": [-6.4, -4.7, -3.7], "optB88-vdW": [-5.3, -4.0, -3.1], "spread": [1.1, 0.7, 0.6]}, "notes_on_the_results": {"doubts": ["Another proposed path, which might be lower, came to nothing in DFT.", "A stretch of its way has no located saddle, and a higher one may lie there."]}}}, "SiO₂": {"no_layer": "No layer was built, since by r²SCAN+rVV10 the whole molecule leaves within a second even at 100 °C, and no reaction that was found would leave a lasting product within an hour at 1 kPa and up to 400 °C."}}, "precursor_on_a_full_layer": {"Cu(111)": {"note": "These take the layer as given, though r²SCAN+rVV10 doesn't show it to stay at 250 or 350 °C.", "cell": "1.48 nm², with 153 atoms in the slab and its layer, 2×2 k-points and a cutoff of 510 eV", "doubts": ["Some of these results are doubtful; see the notes after them."], "not_searched": ["The products of scission of its Hf–Cl bond didn't keep their bonds as DFT relaxed them."], "whole_molecule": {"held_by": "bonding of its Hf to an inhibitor's S", "shortest_distances_Å": {"its Hf to an inhibitor's S": 2.7}, "height_of_its_Hf_above_the_undisturbed_layer's_highest_heavy_atom_Å": 1.0, "bader_charge_of_the_bound_molecule_e": -0.22, "binding_energy_eV": {"r²SCAN+rVV10": -1.03, "rev-vdW-DF2": -0.72, "optB88-vdW": -0.89, "spread": "0.31 eV (30%)"}, "vibrations": "estimated", "desorption": {"log10_prefactor_per_second_at_250_C": 16.8, "log10_rate_constant_per_second": {"r²SCAN+rVV10": [5.3, 7.5, 9.0], "rev-vdW-DF2": [9.0, 10.5, 11.5], "optB88-vdW": [6.9, 8.8, 10.1], "spread": [3.7, 3.0, 2.5]}}}, "notes_on_the_results": {"doubts": ["The search moved inhibitors by up to 2.1 Å across the face, and the energies include that. No barrier to those moves was calculated, so the layer may block more than this shows."]}}}, "precursor_on_a_layer_with_one_molecule_missing": {"Cu(111)": {"note": "These take the layer as given, though r²SCAN+rVV10 doesn't show it to stay at 250 or 350 °C.", "cell": "1.48 nm², with 148 atoms in the slab and its layer, 2×2 k-points and a cutoff of 510 eV", "doubts": ["Some of these results are doubtful; see the notes after them."], "not_searched": ["The products of scission of its Hf–Cl bond didn't keep their bonds as DFT relaxed them."], "whole_molecule": {"held_by": "bonding of its Hf to an inhibitor's S and bonding of its Cl to the face's Cu", "shortest_distances_Å": {"its Cl to the face's Cu": 2.44, "its Hf to an inhibitor's S": 2.68}, "height_of_its_Hf_above_the_undisturbed_layer's_highest_heavy_atom_Å": 0.5, "bader_charge_of_the_bound_molecule_e": -0.15, "binding_energy_eV": {"r²SCAN+rVV10": -1.88, "rev-vdW-DF2": -1.53, "optB88-vdW": -1.72, "spread": "0.35 eV (19%)"}, "vibrations": "estimated", "desorption": {"log10_prefactor_per_second_at_250_C": 16.8, "log10_rate_constant_per_second": {"r²SCAN+rVV10": [-4.8, -0.7, 2.1], "rev-vdW-DF2": [-0.7, 2.7, 4.9], "optB88-vdW": [-2.9, 0.9, 3.4], "spread": [4.1, 3.4, 2.8]}}}, "fastest_reaction_by_r²SCAN+rVV10_at_250_C": {"equation": "[CH₃S]* + HfCl₄ → Cl* + [CH₃S]HfCl₃, where the inhibitor's group is in square brackets", "sort": "an attack at the S that anchors the inhibitor, with a ligand going to the face's Cu", "reaction_energy_with_the_by_product_in_the_gas_eV": {"r²SCAN+rVV10": 0.61, "rev-vdW-DF2": 0.63, "optB88-vdW": 0.63, "spread": "0.02 eV (3%)"}, "vibrations": "estimated", "notes_on_the_results": {"doubts": ["Its energy rises all the way to its products, with no transition state.", "In the learned potential its products didn't keep the equation's bonds while they lay together on the surface, so only their energy apart is given."]}}, "notes_on_the_results": {"doubts": ["The search moved inhibitors by up to 1.6 Å across the face, and the energies include that. No barrier to those moves was calculated, so the layer may block more than this shows."]}}}, "comparison": {"about": "These are calculated steps on ideal slabs, and no forecast of whether or where a film grows, even where the methods agree. A rule that we built on such steps called 22 of 50 published cases of selective deposition rightly (44%), where always saying “no selectivity” gets 25. What follows comes from the same states as the rates above. The precursor's uptake is how often an empty site gains it for at least a second. Where the bound molecule stays that long, every collision is assumed to count, less any that a calculated saddle before that state turns back. Otherwise it's the collisions times the chance of its likeliest reaction that leaves its central atom there. It has a range where a product can fall back or carry that atom off, or where the whole molecule, if it ignored its neighbours, would fill most sites but leaves within a second, as the further step that uses that state up takes a second or no time. Where r²SCAN+rVV10 has a by-product leave within that second, its calculated exit is the further step, and gives no range. By our own criterion the inhibitor stays where a lone molecule takes the layer's form within 100 s at 100 Pa, and then can't return to the gas within a second. A form that loses an H to a metal, or an acidic one to a bare metallic nitride's N or a metal's adsorbed O (whose hop to the metal is assumed), stays instead unless it's over 0.2 eV uphill in free energy, with that H adsorbed or gone as H₂ at 0.1 Pa, and always where we lack the H's energy. The layer is then taken to be complete, unless heat removes one of its molecules, or takes one over the top of a scission on a metal (other than a β hydrogen's), within a second, which may only thin it, and the precursor then has no rate. Nor has it where a form that wouldn't last crosses such a top, or loses one of two fragments other than H, sooner than it returns to the gas. Otherwise, where no form stays the surface is taken to be clean, though a few molecules may still break there, and where only another form does, whose layer wasn't calculated, the precursor has no rate. A layer is full by our own cut-off on what a further molecule gains, and a missing molecule's site is as it was before the inhibitor came. Further bonds, cross-links and reactions of a molecule's leftover ligands are left out, and only a few sorts of loss were searched. A form that has given off a by-product is assumed not to return, though on a hydroxylated oxide it might, by taking a neighbouring OH's proton.", "the_inhibitor's_fate": {"Cu(111)": {"r²SCAN+rVV10": ["stays", "thins or decomposes", "thins or decomposes"], "rev-vdW-DF2": ["stays", "thins or decomposes", "thins or decomposes"], "optB88-vdW": ["stays", "thins or decomposes", "thins or decomposes"]}, "SiO₂": {"r²SCAN+rVV10": ["reacts too slowly to stay", "reacts too slowly to stay", "reacts too slowly to stay"], "rev-vdW-DF2": ["reacts too slowly to stay", "reacts too slowly to stay", "reacts too slowly to stay"], "optB88-vdW": ["reacts too slowly to stay", "reacts too slowly to stay", "reacts too slowly to stay"], "HSE06-D3(BJ)": ["reacts too slowly to stay", "reacts too slowly to stay", "reacts too slowly to stay"], "ωB97M-V": ["reacts too slowly to stay", "reacts too slowly to stay", "reacts too slowly to stay"]}}, "log10_of_the_precursor's_uptake_on_Cu(111)_over_that_on_SiO₂": {"without the inhibitor": {"r²SCAN+rVV10": ["-3.0 to 0.0", "-5.5 to 0.0", "-7.1 to 0.0"], "rev-vdW-DF2": ["-8.7 to 0.1", "-9.8 to 0.4", "-10.1 to 0.9"], "optB88-vdW": ["-8.1 to 0.0", "-9.6 to 0.0", "-10.5 to 0.0"], "spread": [5.7, 4.3, 3.4]}}, "at_250_C": {"the inhibitor": "By r²SCAN+rVV10, on Cu(111) the inhibitor thins or decomposes, and on SiO₂ it reacts too slowly to stay. On Cu(111) the layer's form lasts only if the H that it loses is carried off. On Cu(111) heat breaks up a better-held molecule of the layer in very roughly 10^0 s (CH₃S* → CH₃* + S*, +0.4 eV), though its fragments may rejoin. What that leaves can differ from the calculated gap.", "without the inhibitor": "By r²SCAN+rVV10, on Cu(111) the precursor is taken up by reacting (HfCl₄ → HfCl₃* + Cl*), at about 10^-1 s⁻¹, or at about 10^4 s⁻¹ if that product, which can fall back, is used up at once. On SiO₂ the precursor is taken up by reacting (O–H* + HfCl₄ → O–HfCl₃* + HCl), at about 10^4 s⁻¹. Its calculated uptake is left undecided between the two by all 3 methods."}}, "run_times": {"about": "Measured hours of all the calculations that this pair draws on, most of which other records share. A card is a GPU.", "programs": ["dft", "dft", "PET-MAD-S 1.6.0", "simple-dftd3 1.7"], "r²SCAN+rVV10": {"core_hours": 692.32}, "rev-vdW-DF2": {"core_hours": 140.85}, "optB88-vdW": {"core_hours": 134.82}, "HSE06-D3(BJ)": {"core_hours": 0.9, "card_hours": 0.06}, "ωB97M-V": {"core_hours": 2.33, "card_hours": 0.13}, "searches, and other runs": {"core_hours": 459.42, "card_hours": 0.19}}}